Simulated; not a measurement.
{"formula": "MoN", "space_group": "P6_3/mmc", "property": "dilute substitutional solute", "of": {"solute": "Rh"}, "method": {"name": "r²SCAN supercell, relaxed in a fixed cell and corrected for its strain", "program": "dft", "known_error": "In pure non-magnetic metals, plain r²SCAN missed 22 measured heats of solution by 0.13 eV on average and up to 0.5, 32 changes of volume by 0.6 Å³ and up to 3.8, with transition metals' the worst, and 18 bindings with a vacancy by 0.07 eV and up to 0.2, and all three heats at saturation were 0.3 to 0.7 eV too high; no compound was checked."}, "notes": ["One atom of Rh took the place of one of Mo or N in a supercell of 96 atoms that repeats every 9.9 Å, and the atoms were relaxed in the fixed cell. Each of three unlike sites was calculated.", "No site between the atoms was calculated. Each relaxation kept its starting symmetry, so a lower form with less would have been missed. Zero-point motion and the entropy of vibrations are left out.", "An element's sites are numbered in the order in which the structure lists them."], "caution": "The crystal's structure or ground state is in some doubt; see the notes after the results.", "values": {"replaces": "Mo", "site": ["Mo", "2a", 0, 0, 0], "heat_of_solution_from_its_element_eV": 1.87, "chemical_potential_of_the_replaced_atom_for_that_heat_from_its_element_eV": 0.0, "heat_of_solution_at_saturation_eV": 2.25, "change_of_volume_Å3_per_solute_atom": 0.9}, "structure": {"cell": {"a": 2.846, "c": 11.392}, "sites": [["Mo", "2a", 0, 0, 0], ["Mo", "2b", 0, 0, 0.25], ["N", "4f", "1/3", "2/3", 0.1302]], "relaxed_in": "r²SCAN", "starting_structure": "a calculated one from the Materials Project"}, "ground_state": {"method": "r²SCAN", "program": "dft", "energy_above_hull_meV_per_atom": 47, "magnetic_order": "none"}, "notes_on_the_results": {"notes": ["Its heat of solution on Mo1 is 1.87 eV, counted from fcc Rh (space group Fm-3m). That is for the growth of the host that favours the solute most, with a chemical potential, counted from the element at 0 K, of 0.00 eV for Mo, in equilibrium with solid Mo₅N₆ (structure by analogy). It would be 3.00 eV on Mo2 and 4.16 eV on N, in the growth that favours each. At saturation the heat on Mo1 is 2.25 eV, with chemical potentials, counted from the elements at 0 K, of −0.38 eV for Rh and 0.00 eV for Mo, in equilibrium with solid Mo₅N₆ (structure by analogy) and solid MoRh₂ from Alexandria. The higher that is, the less dissolves. The host lies 47 meV per atom above its competing phases, which set the chemical potentials. Its own atoms' are on average that much higher, and one element's may be several times that, which would shift the heats.", "Relaxing moves the nearest atoms: 6 N by 0.06 Å outwards on average. By the cell's stress and the host's bulk modulus, each atom of Rh would swell the crystal by 0.9 Å³, or 9% of a mean atom's volume. The Rh has next to no moment.", "The remaining notes are on the crystal's structure and ground state.", "Another structure of this formula, a measured one (COD 1532798) in space group P6_3mc, lies 14 meV per atom below the crystal."]}, "run_times": {"this_property": ["Choice of a supercell: 2 s on 16 vCPUs (Intel Xeon).", "r²SCAN single point, 3 runs (8 atoms, 2,160 k-points): 9 to 11 s each on 4 vCPUs (AMD EPYC), summing to 30 s.", "r²SCAN single point, 6 runs (96 atoms): from 83 s to 7.4 min (both of those: 3×3×3 k-mesh, spin-polarised) on 16 vCPUs, summing to 17 min.", "r²SCAN relaxation in a fixed cell, 6 runs (96 atoms, 3×3×3 k-mesh): from 34 s (4 steps) to 5.6 min (9 steps) on 16 vCPUs, summing to 11 min.", "Together these used 7.7 vCPU-hours.", "Its runs, timed or not, include those on the perfect crystal, but not any shared ones behind its elements' energies and its competing phases."]}}